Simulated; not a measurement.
{"formula": "Na2SiO3", "space_group": "Cmc2_1", "property": "relaxed structure and ground state", "method": {"name": "SCAN", "program": "VASP 6.6.1", "in_general": "The crystal is relaxed with density functional theory in VASP, a plane-wave PAW code, using SCAN, a meta-GGA functional, with spin. DFT starts from a learned potential's guess (PET-MAD or PET-OMat) where that lies near the starting structure, and from the starting structure too where the guess goes far. A few collinear magnetic orders are tried wherever a moment survives, and the relaxation keeps the starting symmetry unless such an order lowers it. All this is at 0 K, for perfectly ordered crystals, without zero-point energy, spin–orbit coupling, a Hubbard U or long-range dispersion forces. VASP gives the energies, forces and stresses, and our own optimiser moves the atoms and the cell, with the stress corrected for the finite cutoff."}, "structure": {"cell": {"a": 10.466, "b": 6.032, "c": 4.767}, "sites": [["Na", "8b", 0.1656, 0.1616, 0], ["Si", "4a", 0, 0.3414, 0.4611], ["O", "4a", 0, 0.4123, 0.1204], ["O", "8b", 0.1303, 0.2111, 0.5187]], "relaxed_in": "SCAN", "starting_structure": "a measured one from the Crystallography Open Database", "before_relaxation": {"space_group": "Cmc2_1", "cell": {"a": 10.43, "b": 6.02, "c": 4.81}, "sites": [["Na", "8b", 0.166, 0.161, 0], ["Si", "4a", 0, 0.334, 0.437], ["O", "4a", 0, 0.423, 0.105], ["O", "8b", 0.13, 0.214, 0.5]]}}, "values": {"volume_Å3_per_atom": 12.54, "density_g_per_cm3": 2.69, "formation_energy_eV_per_atom": -2.583, "band_gap_eV": 4.65, "least_direct_gap_eV": 4.94, "magnetic_order": "none"}, "measured": ["Measured at an unlisted temperature: a = 10.430 Å, b = 6.020 Å and c = 4.810 Å (Grund and Pizy, Acta Crystallographica 5, 837, 1952; COD 2310858). The relaxed volume is 0.3% smaller. In the measured cell, the relaxed fractional coordinates put every atom within 0.07 Å of its measured place."], "notes_on_the_results": {"notes": ["Relaxed Na₂SiO₃: space group Cmc2_1, 12 atoms in the primitive cell, 12.54 Å³ per atom, 2.69 g/cm³", "Neighbours: Na has 5 O at 2.27 to 2.52 Å [distorted NaO₅ trigonal bipyramid]. Si has 4 O (2 at 1.60, 1 at 1.67 and 1 at 1.68 Å) [SiO₄ tetrahedron, angles 102 to 117°]. O1 has 2 Si at 1.67 and 1.68 Å (132° apart) and 2 Na at 2.37 Å. O2 has 1 Si at 1.60 Å and 4 Na at 2.27 to 2.52 Å. The shortest Na–Si distance is 3.00 Å, Si–Si 3.06 Å and Na–Na 3.08 Å.", "Formation energy: −2.583 eV per atom, from bcc Na (space group Im-3m), Si (space group Fd-3m) and O₂ molecules.", "Magnetism: no moments survive from a start with parallel spins.", "Band gap (SCAN): 4.65 eV, indirect, from the zone-boundary point k = (0, 0, 0.5) to Γ. The least direct gap is 4.94 eV, at Γ. Here k is in the reciprocal axes of the conventional cell."]}, "run_times": {"this_calculation": ["VASP, SCAN single point, 2 runs (12 atoms): 2.6 min (120 k-points) and 3.1 min (36 k-points, spin-polarised, light settings) on 4 vCPUs (AMD EPYC).", "The learned potential PET-OMat, finite-difference Hessian to precondition DFT's relaxation (12 atoms): 9 s on 4 vCPUs (AMD EPYC).", "VASP, SCAN relaxation (12 atoms, 36 k-points, 3 steps): 4.5 min on 4 vCPUs (AMD EPYC).", "VASP, SCAN single point with band energies (12 atoms, 72 k-points, bands at 92 k-points): 7.0 min on 4 vCPUs (AMD EPYC).", "Together these used 69 vCPU-minutes."]}}